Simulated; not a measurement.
{"material": "amorphous Si₉₀Zr₁₀ oxynitride with 76% N", "nominal_atomic_percent": {"N": 44.97, "O": 14.2, "Si": 36.75, "Zr": 4.08}, "how_its_cells_were_made": "The learned potential PET-MAD-S 1.6 cooled 6 melts of about 98 atoms (starting temperature 3500 to 4200 K) at 76 to 91 K/ps, with its pressure corrected to DFT's, to 45% of their starting temperature, and then to 300 K in a few ps. VASP, in r²SCAN+rVV10 without spin, then relaxed each glass's atoms and volume at 0 K. Springs kept the hot anions from pairing. So fast a quench leaves more disorder than a real glass has, and the composition may really crystallise or unmix.", "cell": "Number 6 of 6. One cell's values scatter about the glass's.", "atoms_in_the_cell": {"N": 44, "O": 14, "Si": 36, "Zr": 4}, "structure": {"method": "A learned potential's quench, last relaxed in r²SCAN+rVV10 by our DFT code.", "cubic_cell_side_angstrom": 10.581, "positions_angstrom": {"N": [[9.06, 9.76, 4.8], [3.47, 7.52, 0.06], [3.43, 6.95, 6.22], [10.27, 9.47, 7.41], [6.93, 3.1, 6.34], [9.24, 7.26, 1.32], [2.79, 1.47, 2.54], [1.0, 8.69, 5.19], [6.3, 10.54, 10.49], [9.01, 2.28, 7.89], [5.6, 3.49, 8.62], [4.78, 10.3, 1.8], [2.15, 0.28, 6.69], [8.88, 4.57, 2.25], [7.9, 5.12, 7.91], [2.29, 8.58, 8.26], [3.01, 2.47, 8.3], [9.38, 7.08, 6.19], [6.31, 0.8, 7.78], [0.85, 0.68, 4.24], [8.87, 4.35, 5.33], [6.55, 2.14, 1.51], [9.81, 10.07, 2.17], [1.13, 5.32, 5.48], [2.36, 2.65, 5.36], [7.33, 9.58, 2.28], [10.27, 5.22, 10.37], [7.53, 4.52, 0.03], [6.37, 9.76, 5.02], [7.38, 9.18, 7.91], [8.78, 10.57, 9.56], [4.64, 9.36, 6.63], [9.42, 2.41, 0.15], [0.76, 0.74, 9.08], [1.01, 7.68, 0.03], [6.89, 3.82, 3.69], [2.28, 5.57, 9.09], [9.21, 7.53, 9.1], [2.47, 6.69, 2.48], [3.83, 4.09, 1.41], [9.04, 1.82, 3.29], [3.56, 5.17, 4.23], [8.12, 7.58, 3.47], [3.34, 9.93, 4.24]], "O": [[1.95, 2.8, 0.14], [2.24, 9.34, 1.84], [1.43, 3.57, 3.34], [5.39, 5.62, 9.81], [10.29, 6.25, 3.76], [4.15, 1.85, 0.22], [6.1, 7.93, 0.4], [4.58, 1.94, 6.34], [4.89, 7.68, 4.26], [10.46, 5.51, 7.76], [5.26, 5.93, 2.26], [4.87, 7.64, 8.49], [0.64, 3.32, 8.72], [5.98, 5.65, 5.6]], "Si": [[7.12, 10.57, 9.01], [3.0, 1.82, 6.72], [9.66, 1.51, 9.21], [10.07, 6.94, 10.49], [1.78, 2.03, 3.84], [3.09, 2.57, 1.3], [6.06, 9.36, 1.17], [2.21, 7.29, 9.45], [10.0, 8.72, 5.86], [5.8, 2.35, 7.34], [1.64, 2.16, 9.22], [3.71, 5.49, 2.47], [0.71, 4.89, 9.01], [3.28, 10.37, 2.56], [8.57, 3.42, 3.6], [6.89, 4.35, 5.24], [4.73, 9.19, 4.94], [9.85, 0.32, 3.69], [9.01, 6.3, 2.72], [5.44, 1.1, 0.87], [4.99, 7.22, 10.04], [6.26, 9.93, 6.8], [2.15, 4.22, 4.75], [9.08, 6.39, 7.8], [8.42, 3.54, 7.07], [7.6, 9.09, 4.09], [9.12, 4.1, 0.46], [8.83, 8.69, 2.12], [1.84, 10.16, 5.13], [6.74, 4.69, 9.14], [3.75, 8.15, 7.39], [9.01, 9.15, 8.51], [10.05, 5.69, 5.32], [2.27, 7.83, 1.24], [1.25, 10.04, 7.94], [4.57, 6.3, 5.15]], "Zr": [[1.95, 7.0, 4.54], [3.79, 4.02, 9.54], [8.38, 1.03, 1.35], [6.31, 4.24, 1.75]]}}, "density": {"method": "The volume that VASP's r²SCAN+rVV10 gave after the learned potential's quench.", "known_error": "It was 4% from the measured density (root mean square) in 45 oxide glasses and dense films.", "g_per_cm3": 3.11}, "thermal_conductivity": {"method": "Calculated by the harmonic theory of Allen and Feldman, in r²SCAN+rVV10 without spin, by our plane-wave PAW DFT code. That relaxed the cell's atoms again at its volume, to 0.003 eV/Å, and found its force constants by perturbation theory, at 500 eV and Γ. They were interpolated to 4×4×4 wavevectors, with the long-ranged forces of the Born charges. A mode's diffusivity sums its couplings to the others by the heat flux, and we gave that sum's delta function a Gaussian's standard deviation of 1.7 meV, which is four spacings of the lower half of the modes. The modes have Bose–Einstein statistics, and the structure is frozen at every temperature. Anharmonicity, the long free paths of sound waves, any electrons' heat and a film's interfaces are left out.", "known_error": "It usually reads low, and it failed its check on films. For about 55 bulk oxide glasses at room temperature, it gave a median 0.8 of the measured value, and 0.65 to 1.1 for eight in ten. About a quarter of those were measured as diffusivities, which we multiplied by our own heat capacities. For 19 oxide and nitride films the median was 0.8 too, but that range was 0.5 to 1.6, and it predicted the changes between one laboratory's films no better than assuming none. In–Zn and In–Ga–Zn oxides read 0.45 to 0.75, and no oxide of Hf or Zr could be checked. Other temperatures are nearly unchecked, and the cold values can be much lower still, as Si₃N₄'s was at 100 K.", "cautions": ["Some of these results are doubtful; see the notes after them."], "at_300_k_w_per_m_k": 1.11, "along_x_y_and_z_at_300_k_w_per_m_k": [1.07, 1.17, 1.1], "by_temperature_w_per_m_k": {"100 K": 0.43, "150 K": 0.673, "200 K": 0.862, "250 K": 1.0, "300 K": 1.11, "400 K": 1.26, "500 K": 1.35, "600 K": 1.41}, "notes_on_the_results": {"cautions": ["In this cell, halving or doubling the Gaussian changes the value at 100 K by 12%."]}}, "dielectric_response": {"method": "Perturbation theory in r²SCAN+rVV10 by our DFT code, on a shifted 2×2×2 mesh, with the ions' part from the harmonic modes at Γ. One soft mode can dominate that part in a cell.", "known_error": "These weren't themselves checked against measurements. In 356 oxide cells both constants were a median 2% above those of a method in VASP, whose static constant erred by about 25% against measured oxides. That one was 1.6 to 1.8 times too high for five of nine films with much La or Zr, and only 0.4 to 0.6 of the four highest measured constants, those of Nb₂O₅, SrTa₂O₆, LaLuO₃ and a bismuth borate.", "electronic_dielectric_constant": 3.88, "static_dielectric_constant": 8.5, "mean_born_charges_e": {"N": -2.43, "O": -2.0, "Si": 3.27, "Zr": 4.32}}, "run_times": ["r²SCAN+rVV10 relaxation, perturbation theory with a field and Allen–Feldman sums in our DFT code (98 atoms): 390 s on 16 vCPUs (AMD EPYC)."]}